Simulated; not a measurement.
{"formula": "MnRh5Pt6", "space_group": "Immm", "property": "relaxed structure and formation energy", "method": {"name": "r²SCAN", "program": "dft", "known_error": "On magnetic metals in our tests, it missed measured formation enthalpies by 0.08 eV per atom and volumes by 2% on average. Its competing phases and elements may have used any of our builds. Put on one zero, their energies agreed within 0.13 meV per atom in nine of ten, but about one magnetic run in fifty ended in another state."}, "notes": ["A learned potential took the relaxation's first steps, and DFT finished it. No distortion of lower symmetry was looked for, except any that an order of spins or orbitals brings, so the crystal may be unstable against one.", "The values with spin–orbit coupling rest on a further run, with no atom moved and the spins started along c. All the others leave it out.", "The hull is built from a list of measured and predicted phases of these elements, in the same method. Most of those were relaxed by a learned potential and then loosely by DFT, which in a few left the potential's cell as it was.", "In our tests the cohesive energies of 22 transition metals missed by 0.4 eV per atom on average, and a compound carries its elements' errors in proportion.", "The states at the Fermi level are averaged over about 0.1 eV.", "A label such as Rh1 counts that element's sites, in the structure's order.", "The formation energy is relative to antiferromagnetic δ-Mn (lower in r²SCAN than its usual form), fcc Rh and fcc Pt.", "Our list of phases has no other structure of this formula, so none was compared.", "The magnetic orders were compared without spin–orbit coupling, which is strong on Rh, and can change which is lowest.", "r²SCAN can give a metal moments that are too large, or that the real one lacks, and can choose the wrong order."], "values": {"formation_energy_eV_per_atom": -0.154, "energy_above_hull_meV_per_atom": 37, "cohesive_energy_eV_per_atom": 5.53, "band_gap_eV": 0.0, "states_at_fermi_level_per_eV_per_atom": 1.17, "unenhanced_sommerfeld_coefficient_mJ_per_K2_per_mol_of_atoms": 2.77, "density_g_per_cm3": 16.56, "volume_Å3_per_atom": 14.54, "magnetic_order": "antiferromagnetic", "kind_of_order_is_decided_in_this_method": true, "net_moment_μB_per_formula_unit": 0.0, "formation_energy_with_spin_orbit_eV_per_atom": -0.155, "band_gap_with_spin_orbit_eV": 0.0, "states_at_fermi_level_with_spin_orbit_per_eV_per_atom": 1.22, "dimensions_of_bonding": 3, "is_polar": false, "nearest_neighbours_Å": {"Rh–Rh": 2.71, "Rh–Pt": 2.72, "Mn–Pt": 2.73}, "neighbours": {"Mn": "8 Pt at 2.73 Å and 4 Rh at 2.73 Å [cuboctahedron]", "Rh1": "4 Rh at 2.71 Å and 8 Pt at 2.76 Å [cuboctahedron]", "Rh2": "4 Rh (2 at 2.71 and 2 at 2.77 Å) and 8 Pt (2 at 2.73, 2 at 2.75 and 4 at 2.76 Å) [cuboctahedron]", "Rh3": "8 Pt (2 at 2.72, 4 at 2.73 and 2 at 2.76 Å), 2 Mn at 2.73 Å and 2 Rh at 2.77 Å [cuboctahedron]", "Pt1": "6 Rh (2 at 2.72, 2 at 2.73 and 2 at 2.76 Å), 2 Mn at 2.73 Å and 4 Pt at 2.74 Å [cuboctahedron]", "Pt2": "7 Rh (2 at 2.73, 1 at 2.75 and 4 at 2.76 Å), 1 Mn at 2.73 Å and 4 Pt (2 at 2.73 and 2 at 2.74 Å) [cuboctahedron]"}, "shortest_distances_of_other_pairs_Å": {"Mn–Mn": 3.87}, "lowest_mixture_of_other_formulas": [{"formula": "Rh3Pt", "space_group": "I4/mmm", "share_of_atoms": 0.5, "formation_energy_eV_per_atom": -0.023, "structure_is_from": "the Materials Project"}, {"formula": "MnRhPt6", "space_group": "Fm-3m", "share_of_atoms": 0.333, "formation_energy_eV_per_atom": -0.28, "structure_is_by_analogy": true}, {"formula": "MnPt3", "space_group": "Pm-3m", "share_of_atoms": 0.167, "formation_energy_eV_per_atom": -0.515, "structure_is_from": "the Materials Project"}], "energy_above_that_mixture_meV_per_atom": 37}, "structure": {"cell": {"a": 3.87, "b": 7.773, "c": 11.604}, "sites": [["Mn", "2a", 0, 0, 0], ["Rh", "2d", 0.5, 0, 0.5], ["Rh", "4i", 0, 0, 0.3362], ["Rh", "4j", 0.5, 0, 0.1659], ["Pt", "4h", 0, 0.2527, 0.5], ["Pt", "8l", 0, 0.2475, 0.1669]], "relaxed_in": "r²SCAN", "before_relaxation": {"source": "a calculated one from the Alexandria database", "space_group": "Immm", "cell": {"a": 3.894, "b": 7.816, "c": 11.713}, "sites": [["Mn", "2a", 0, 0, 0], ["Rh", "2d", 0.5, 0, 0.5], ["Rh", "4i", 0, 0, 0.3356], ["Rh", "4j", 0.5, 0, 0.1648], ["Pt", "4h", 0, 0.2542, 0.5], ["Pt", "8l", 0, 0.2477, 0.1665]]}}, "run_times": {"relaxation_and_ground_state": ["The learned potential PET-OMat, first guess at the structure, which DFT may not use (12 atoms): 8 s on 4 vCPUs (AMD EPYC).", "r²SCAN single point, 2 runs (12 atoms, spin-polarised): 22 s (48 k-points) and 25 s (189 k-points, light settings) on 4 vCPUs (Intel Xeon).", "r²SCAN single point, 6 runs (spin-polarised): from 19 s (12 atoms, 288 k-points, light settings) to 1.8 min (24 atoms, 160 k-points, light settings) on 16 vCPUs, summing to 4.6 min.", "r²SCAN relaxation, 3 runs (spin-polarised): from 40 s (12 atoms, 288 k-points, 6 steps) to 45 s (24 atoms, 120 k-points, 4 steps) on 16 vCPUs (Intel Xeon), summing to 2.1 min.", "r²SCAN single point (12 atoms, 189 k-points, spin-polarised, light settings): 82 s on 4 vCPUs (Intel Xeon).", "r²SCAN single point (12 atoms, 540 k-points, spin-polarised): 90 s on 16 vCPUs (Intel Xeon).", "r²SCAN single point with band energies (24 atoms, 270 k-points, bands at 120 k-points, spin-polarised): 1.9 min on 16 vCPUs (Intel Xeon).", "r²SCAN single point with density of states (24 atoms, 72 k-points, 576-point k-mesh for the density of states, spin-polarised): 78 s on 16 vCPUs (Intel Xeon).", "r²SCAN+SOC single point with density of states (24 atoms, 72 k-points, 576-point k-mesh for the density of states): 10 min on 16 vCPUs (Intel Xeon).", "Together these used 5.9 vCPU-hours."]}}